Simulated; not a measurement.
{"formula": "K2CmF6", "space_group": "Immm", "property": "electric field gradients and quadrupole couplings", "method": {"name": "r²SCAN", "program": "dft", "known_error": "In our tests on 74 crystals, none a known magnet or with a U, 83 quadrupole couplings lay typically 10% from the measured ones, but small ones can be far off, and in four salts with nearly degenerate d orbitals Fe's Mössbauer splittings were mostly 1.6 to 3 times too large."}, "notes": ["The gradients are for atoms at rest. Vzz is the tensor's principal value of largest size. A coupling is the size of eQVzz/h, for the isotope's tabulated quadrupole moment Q (Stone, IAEA, INDC(NDS)-0833, 2021). A site's number counts its element's sites in the structure's order.", "Spin–orbit coupling is left out, which can move the gradients at and beside Cm. In our tests it moved some heavy elements' by next to nothing, and Bi's in Bi₂Se₃ by over half.", "The gradients are those of the magnetic state, whose order, uneven filling of the orbitals or slight distortion can give a site a gradient or an asymmetry that the structure's symmetry forbids. Where it makes a site's atoms differ, the largest is given. An NQR line leaves out the hyperfine field of that order, which would split it.", "The remaining notes are on the crystal's structure and ground state.", "Nearly all the compounds of Cm from which the hull is built are copies of like elements' compounds, so a missing competing phase is likelier than usual.", "A partly filled 5f shell has several states in r²SCAN, and a calculation can end in one that is up to 0.1 eV per atom above the lowest, with another gap and another ranking of the magnetic orders.", "The ground state's moments on curium are the spins alone, without the orbital moments that spin–orbit coupling brings. The real moments on curium, and their order, may be quite different, or they may vanish.", "r²SCAN puts the filled 5f levels of curium too high and the empty ones too low, so the real gap may be much wider than r²SCAN's, as it was by 1.5 to 2 eV in our tests of three dioxides.", "r²SCAN can choose the wrong magnetic order, or give one to a crystal that really has none."], "caution": "The crystal's structure or ground state is in some doubt; see the notes after the results.", "structure": {"cell": {"a": 4.027, "b": 6.062, "c": 12.314}, "sites": [["K", "4i", 0, 0, 0.3328], ["Cm", "2a", 0, 0, 0], ["F", "4h", 0, 0.2963, 0.5], ["F", "8l", 0, 0.2177, 0.1413]], "relaxed_in": "r²SCAN", "starting_structure": "a calculated one, made by putting other elements into a structure from the Materials Project or the Crystallography Open Database, with its cell estimated from like compounds, by learned potentials and a fit to DFT's volumes"}, "values": {"sites": {"K": {"Vzz_1e21_V_per_m2": -0.89, "asymmetry": 0.19, "Vzz_axis": "along b", "isotope": "39K", "quadrupole_coupling_size_MHz": 1.3, "highest_NQR_line_MHz": 0.655}, "Cm": {"Vzz_1e21_V_per_m2": null}, "F1": {"Vzz_1e21_V_per_m2": 5.2, "asymmetry": 0.66}, "F2": {"Vzz_1e21_V_per_m2": 7.15, "asymmetry": 0.08}}}, "ground_state": {"method": "r²SCAN", "program": "dft", "energy_above_hull_meV_per_atom": 0, "magnetic_order": "ferromagnetic", "kind_of_order_is_decided_in_this_method": false}, "notes_on_the_results": {"notes": ["In 10²¹ V/m², Vzz comes out as −32.5 (asymmetry 0.21) at Cm. That isn't given as a value, since the f shell may be partly filled, and this calculation can't be relied on for which of its orbitals are filled.", "The remaining notes are on the crystal's structure and ground state.", "The magnetic order is undecided, since the lowest states are too close to rank with confidence.", "The gap depends on the order: in r²SCAN and on the same k-points, another state, with opposed spins and no net moment, has a gap that is 0.05 eV wider."]}, "run_times": {"this_property": ["r²SCAN single point with electric field gradients (9 atoms, 324 k-points, spin-polarised): 23 s on 4 vCPUs (AMD EPYC)."]}}